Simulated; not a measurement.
{"formula": "EuCuO2", "space_group": "R-3m", "property": "magnetic ground state among collinear orders", "method": {"name": "r²SCAN+U (U = 3 eV on Cu)", "program": "dft", "known_error": "It can choose the wrong order, or give one to a crystal that really has none, and on three antiferromagnets of divalent Cu in our tests, r²SCAN with a U made the strongest coupling 1.3 to 1.9 times the measured one. Its competing phases and elements may have used one too. Put on one zero, their energies agreed within 0.13 meV per atom in nine of ten, but about one magnetic run in fifty ended in another state."}, "notes": ["The moments are spins alone, and a site's is that within a sphere whose radius is about 0.4 of its atom's shortest bond.", "The polarisation is averaged over about 0.1 eV.", "r²SCAN can make the volume of a compound of divalent Eu 5% too small. It also binds trivalent Eu too weakly, by about 0.6 eV for each Eu atom beyond its usual error, in our test against measurement."], "caution": "Some of these results are doubtful; see the notes after them.", "structure": {"cell": {"a": 3.651, "c": 16.978}, "sites": [["Eu", "3a", 0, 0, 0], ["Cu", "3b", 0, 0, 0.5], ["O", "6c", 0, 0, 0.3934]], "relaxed_in": "r²SCAN+U (U = 3 eV on Cu)", "starting_structure": "a measured one from the Crystallography Open Database"}, "values": {"magnetic_order": "ferromagnetic", "kind_of_order_is_decided_in_this_method": false, "net_moment_μB_per_formula_unit": 6.0, "magnetisation_T": 1.07, "site_moments_μB": {"Eu": 6.02, "Cu": -0.05, "O": -0.08}, "spin_polarisation_at_fermi_level_percent": 100, "whole_band_gap_of_the_insulating_spin_eV": 3.61, "list_of_orders": [{"order": "spins opposed in none of the Eu–Eu pairs at 3.65 Å, all at 6.04 Å and none at 6.32 Å", "energy_meV_per_magnetic_atom": -0.2}, {"order": "parallel spins", "energy_meV_per_magnetic_atom": 0}, {"order": "spins opposed in 2/3 of the Eu–Eu pairs at 3.65 Å, 2/3 at 6.04 Å and 2/3 at 6.32 Å", "energy_meV_per_magnetic_atom": 2.5}, {"order": "spins opposed in 2/3 of the Eu–Eu pairs at 3.65 Å, 2/3 at 6.04 Å and 1/3 at 6.32 Å", "energy_meV_per_magnetic_atom": 2.8}]}, "ground_state": {"method": "r²SCAN+U", "program": "dft", "energy_above_hull_meV_per_atom": 0}, "notes_on_the_results": {"notes": ["By their coarse meshes of k-points, the list's energies can be several meV off.", "Its Eu has a moment of about 6 μB, which marks it as trivalent, or nearly so. The real trivalent ion has no moment in its ground state, since its orbital moment, which is left out here, cancels its spin. r²SCAN+U also puts its one empty majority-spin 4f level at or just above the Fermi level, which closes any real gap or makes it far too narrow.", "The magnetic order is undecided, since the lowest states are too close to rank with confidence. One of them has opposed spins and no net moment, and the values are for another.", "No state is clearly lower than this one, of those found from ten collinear starts. The list's distances and energies, per Eu, are from rougher runs with fewer k-points, on the structure relaxed from parallel spins. With the full k-points, and relaxed only where that promised a gain, the best other state lies 0.3 meV per Eu lower. That is so slight that parallel spins are shown by convention. The gap depends on the order: in r²SCAN+U and on the same k-points, another state, with opposed spins and no net moment, has a gap of 0.28 eV. The list leaves out further states, from +3.2 up.", "It is a half-metal, with its gap in the minority spin. r²SCAN puts europium's filled 4f states too high, which often closes a gap, and then makes its magnetic order and spin polarisation unreliable. In that functional the crystal's electrons nearly fill whole bands, so the real one may well be a semiconductor."]}}